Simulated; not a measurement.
{"formula": "YbAg2Si2", "space_group": "I4/mmm", "property": "electron–phonon coupling and superconductivity", "method": {"name": "Harmonic phonons and their coupling to the electrons by linear response in r²SCAN, without spin–orbit coupling, and then the isotropic Eliashberg equations, with an assumed μ* of 0.13, the conventional value (arXiv:cond-mat/9604124), which we take at the phonons' root mean square energy", "program": "dft", "known_error": "In our tests on 39 superconductors it gave 0.3 to 5.5 times the measured transition temperature, and typically 1.3 times, on 20 its λ was typically 1.5 times the value inferred from experiment, and a few metals that hardly superconduct, or don't, got transitions of up to 12 K, but no crystal in those tests has f electrons among its bands."}, "notes": ["The mesh of phonons stands for a supercell 12 Å wide. The electrons' smearing of 0.4 eV, with which the phonons were calculated, can hide a weak charge-density wave. For the sums over the Fermi surface, the phonons and their coupling were interpolated onto a much denser mesh.", "A transition temperature of zero means that none was found down to 0.1 K.", "The remaining notes are on the crystal's structure and ground state.", "r²SCAN binds trivalent Yb too weakly, by about 0.6 eV for each Yb atom beyond its usual error, and divalent YbCl₂ by 0.4, in our tests against measurement. It also puts Yb's filled 4f levels too high, which narrows the gap of a compound of divalent Yb or closes it."], "caution": "Some of these results are doubtful; see the notes after them.", "values": {"electron_phonon_coupling_lambda": 0.15, "lambda_by_the_element_that_moves": {"Yb": 0.03, "Ag": 0.05, "Si": 0.07}, "three_lowest_branches_share_of_lambda_percent": 22, "most_strongly_coupled_share_of_the_zone_that_gives_half_of_lambda_percent": 44, "superconducting_temperature_K": 0.0, "superconducting_temperature_at_other_mu_star_K": {"0.10": 0, "0.16": 0}, "superconducting_temperature_anisotropic_K": 0.0, "sommerfeld_coefficient_with_phonon_enhancement_mJ_per_K2_per_mol_of_formula_units": 5.3, "states_of_both_spins_at_fermi_level_per_eV_per_atom": 0.39, "plasma_energy_eV": 4.6, "root_mean_square_fermi_speed_1e6_m_per_s": 0.61, "coupling_weighted_logarithmic_mean_phonon_energy_meV": 17, "coupling_weighted_root_mean_square_phonon_energy_meV": 24, "lambda_times_mean_square_phonon_energy_meV2": 87, "phonon_energy_below_which_half_of_lambda_lies_meV": 14, "highest_phonon_energy_meV": 60}, "structure": {"cell": {"a": 4.168, "c": 10.658}, "sites": [["Yb", "2a", 0, 0, 0], ["Ag", "4d", 0, 0.5, 0.25], ["Si", "4e", 0, 0, 0.3935]], "relaxed_in": "r²SCAN", "starting_structure": "a calculated one from the Materials Project"}, "ground_state": {"method": "r²SCAN", "program": "dft", "energy_above_hull_meV_per_atom": 0, "magnetic_order": "none"}, "notes_on_the_results": {"notes": ["The density of states is averaged over much less than 0.1 eV, and a mean over that range differs from it.", "With an eighth of the points on the mesh for the Fermi surface, λ comes out 9% higher. That is usually mostly the coarser mesh's own error, and no error bar. The full mesh's density of states is within 3% of the converged one. The phonons' own mesh wasn't refined. At q = (0.5, 0, 0.5) in the reciprocal axes of the cell that is given, where a distortion would double the primitive cell, the phonons are merely interpolated, so an instability there could be missed.", "r²SCAN treats the f electrons of Yb as ordinary band electrons, which is wrong where they are nearly localised. Their repulsion, which is left out, makes them heavier, and can break pairs or bind them without phonons, so the real heat capacity and transition may be quite different. Semilocal functionals put Yb's filled 4f levels too high, which makes metals of some of its compounds that are really insulators, and this may be one. Spin–orbit coupling is left out, which may matter with Yb.", "The remaining notes are on the crystal's structure and ground state.", "Spin–orbit coupling takes the ground state's density of states at the Fermi level from 0.45 to 0.91 per eV per atom. So large a change may come from a sharp peak, and is then unreliable."]}, "run_times": {"this_property": ["r²SCAN single point, 2 runs (5 atoms): 7 s (128 k-points) and 13 s (972 k-points) on 4 vCPUs (AMD EPYC).", "r²SCAN relaxation (5 atoms, 400 k-points, 3 steps): 9 s on 4 vCPUs (AMD EPYC).", "r²SCAN DFPT electron–phonon coupling with its ground state, Boltzmann resistivity and Eliashberg equations (5 atoms, 432 k-points, 16-point q-mesh, 8,192-point fine k- and q-mesh): 55 min on 16 vCPUs (AMD EPYC).", "Together these used 15 vCPU-hours."]}}